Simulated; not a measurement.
{"formula": "TiV5C3", "space_group": "C2/m", "property": "electric field gradients and quadrupole couplings", "method": {"name": "r²SCAN", "program": "dft", "known_error": "In our tests on 74 crystals, 83 quadrupole couplings of various elements lay typically 10% from the measured ones, and within 25% four times in five, though small ones can be far off."}, "notes": ["The gradients are for atoms at rest. Vzz is the tensor's principal value of largest size. A coupling is the size of eQVzz/h, for the isotope's tabulated quadrupole moment Q (Stone, IAEA, INDC(NDS)-0833, 2021). A site's number counts its element's sites in the structure's order."], "caution": "Some of these results are doubtful; see the notes after them.", "values": {"sites": {"Ti": {"Vzz_1e21_V_per_m2": 7.8, "asymmetry": 0.89, "isotope": "49Ti", "quadrupole_coupling_size_MHz": 46.6, "highest_NQR_line_MHz": 9.14}, "V1": {"Vzz_1e21_V_per_m2": 7.89, "asymmetry": 0.89, "Vzz_axis": "at 90° to its shortest bond (to C)", "isotope": "51V", "quadrupole_coupling_size_MHz": 9.93, "highest_NQR_line_MHz": 1.95}, "V2": {"Vzz_1e21_V_per_m2": 6.4, "asymmetry": 0.95, "Vzz_axis": "along b", "isotope": "51V", "quadrupole_coupling_size_MHz": 8.05, "highest_NQR_line_MHz": 1.56}, "V3": {"Vzz_1e21_V_per_m2": 6.31, "asymmetry": 0.82, "Vzz_axis": "along b", "isotope": "51V", "quadrupole_coupling_size_MHz": 7.93, "highest_NQR_line_MHz": 1.58}, "V4": {"Vzz_1e21_V_per_m2": 7.97, "asymmetry": 0.89, "Vzz_axis": "at 90° to its shortest bond (to C)", "isotope": "51V", "quadrupole_coupling_size_MHz": 10.0, "highest_NQR_line_MHz": 1.96}, "C1": {"Vzz_1e21_V_per_m2": 0.53, "asymmetry": 0.59}, "C2": {"Vzz_1e21_V_per_m2": 0.34, "asymmetry": 0.36}, "C3": {"Vzz_1e21_V_per_m2": 0.35, "asymmetry": 0.62}, "C4": {"Vzz_1e21_V_per_m2": 0.48, "asymmetry": 0.69}}}, "structure": {"cell": {"a": 9.088, "b": 6.664, "c": 7.435, "beta": 115.01}, "sites": [["Ti", "4i", 0.1032, 0, 0.3051], ["V", "4g", 0, 0.2979, 0], ["V", "4i", 0.2347, 0, 0.0299], ["V", "4i", 0.4305, 0, 0.6346], ["V", "8j", 0.1633, 0.2024, 0.6719], ["C", "2a", 0, 0, 0], ["C", "2c", 0, 0, 0.5], ["C", "4i", 0.333, 0, 0.8337], ["C", "4i", 0.3403, 0, 0.3336]], "relaxed_in": "r²SCAN", "starting_structure": "a calculated one from the Alexandria database"}, "ground_state": {"method": "r²SCAN", "program": "dft", "energy_above_hull_meV_per_atom": 66, "magnetic_order": "none"}, "notes_on_the_results": {"notes": ["By Löwdin's projections, V1's d orbitals hold 3.88 electrons, and dxy + dx²−y² − (dxz + dyz)/2 − dz² is +0.07, with z along the axis of Vzz; V2's d orbitals hold 3.87 electrons, and dxy + dx²−y² − (dxz + dyz)/2 − dz² is +0.02, with z along the axis of Vzz; V4's d orbitals hold 3.88 electrons, and dxy + dx²−y² − (dxz + dyz)/2 − dz² is +0.04, with z along the axis of Vzz. These counts move charge from anions to cations, so they compare only between sites with like neighbours, and to about 0.03 electron. A positive imbalance makes Vzz more positive, but uneven p orbitals, which aren't counted, often outweigh it.", "At Ti, C1, C2, C3 and C4, a coarser mesh of k-points may change the gradient by up to a quarter, or by 0.04 × 10²¹ V/m² where it is small.", "Where the asymmetry is near 1, Vzz's sign and axis say little."]}, "run_times": {"this_property": ["r²SCAN single point with electric field gradients, 2 runs (18 atoms): 29 s (432 k-points) and 37 s (980 k-points) on 16 vCPUs (AMD EPYC).", "r²SCAN single point (18 atoms, 432 k-points): 24 s on 16 vCPUs (AMD EPYC).", "Together these used 24 vCPU-minutes."]}}